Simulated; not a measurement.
{"formula": "Sr2ZrSe4", "space_group": "Pbam", "property": "orbital make-up of the electronic states", "method": {"name": "r²SCAN+rVV10, with Löwdin's projections of the states", "program": "our DFT code", "known_error": "In our tests on 61 crystals, our DFT code and VASP agreed within 0.05 eV on a centre and 1 point on a share nine times in ten, but another choice of orbitals often changes a share by 10 to 60% of itself, and typically moves a centre by 0.1 eV, or by 0.3 for an early metal's d and 0.7 for a metal's p."}, "notes": ["Our DFT code projects the states on free atoms' orbitals, made orthogonal by Löwdin's method, and our own script averages over energy, so counts and shares are approximate.", "A shell's centre is the mean energy of the middle 80% of its filled states, over all its element's atoms, and its marks are the means around their 10% and 90% points. Its count includes its share of the bonds, so a formally empty shell has one too.", "Energies are from the valence-band top, and states are counted down to −17 eV. A shell may have gaps between its marks, so its centre is a mean and needn't be a level. Weight in a distant band can pull a mark far out, and the centre too.", "The shares of the highest filled and the lowest empty state are means over any states that are degenerate with them. Those within 0.3 eV can differ, since a flatter band nearby can outweigh that state.", "The rest of the states lies in shells that aren't named, such as most elements' outer s, or in no orbital, as between the atoms. Most metals' empty p shells aren't projected on, so their neighbours' counts and shares take in part of that weight.", "The empty d shell of Sr is projected on for the shares, and not for the counts.", "The d shell of Sr is wide enough to take in part of the neighbours' states, so its weight in the filled states can be too high.", "These states are calculated without spin–orbit coupling, which would split Se 4p.", "The remaining notes are on the crystal's structure and ground state.", "The gap in r²SCAN+rVV10 is typically 20 to 30% too narrow, by our tests."], "values": {"filled_shells": {"Zr 4d": {"electrons_per_atom": 2.5, "centre_eV": null, "lower_mark_eV": null, "upper_mark_eV": -1.6}, "Se 4p": {"electrons_per_atom": 5.0, "centre_eV": -2.06, "lower_mark_eV": -3.4, "upper_mark_eV": -0.8}}, "shares_within_0.3_eV_of_the_valence_band_top_percent": {"Se 4p": 94, "Sr 4d": 2, "Zr 4d": 2, "the rest": 2}, "shares_within_0.3_eV_of_the_conduction_band_bottom_percent": {"Zr 4d": 80, "Se 4p": 8, "Sr 4d": 4, "the rest": 8}, "shares_of_the_highest_filled_state_percent": {"Se 4p": 97, "Sr 4d": 1, "the rest": 2}, "shares_of_the_lowest_empty_state_percent": {"Zr 4d": 78, "Sr 4d": 9, "Se 4p": 5, "the rest": 8}}, "structure": {"cell": {"a": 7.644, "b": 12.367, "c": 4.166}, "sites": [["Sr", "4g", 0.0935, 0.319, 0], ["Zr", "2b", 0, 0, 0.5], ["Se", "4g", 0.2254, 0.0508, 0], ["Se", "4h", 0.1215, 0.7995, 0.5]], "relaxed_in": "r²SCAN+rVV10", "starting_structure": "a calculated one from the Alexandria database"}, "ground_state": {"method": "r²SCAN+rVV10", "program": "our DFT code", "energy_above_hull_meV_per_atom": 34, "magnetic_order": "none"}, "notes_on_the_results": {"notes": ["Part of Zr 4d lies far down, among the s bands, which pull its lower mark down to −8.5 eV, and can pull its centre too, which comes out at −2.87 eV, so neither is given as a value."]}, "run_times": {"this_property": ["Our DFT code, r²SCAN+rVV10 single point with density of states, 2 runs (14 atoms, 72 k-points, 520-point k-mesh for the density of states): 40 to 41 s each on 16 vCPUs (AMD EPYC).", "Of these, the runs added for the analysis of the shells (methods run: r²SCAN+rVV10) used 11 vCPU-minutes.", "Of these, the runs added for the analysis of the band edges (methods run: r²SCAN+rVV10) used 11 vCPU-minutes.", "A calculation may also rest on runs that weren't added for it."]}}